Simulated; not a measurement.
{"formula": "Zr4MoAu3", "space_group": "P4/mmm", "property": "plasma frequency and Fermi velocity", "method": {"name": "r²SCAN", "program": "The DFT code and BoltzTraP2 26.3.1", "known_error": "In our tests on 28 metals, its plasma frequencies missed the measured ones by 13% in the median and were mostly too high, most of all in the magnets Fe and FeSn, at 1.7 and 2.6 times the measured."}, "notes": ["BoltzTraP2 interpolated the bands from 480 irreducible k-points. The sums over the Fermi surface are at 300 K, without spin–orbit coupling. The plasma frequency is Drude's, unscreened. All electrons are taken to have one mean free path λ, which isn't calculated. Correlations that make electrons heavier are left out.", "These are the figures of the magnetic order that is given, and can change much with that order.", "The remaining notes are on the crystal's structure and ground state.", "r²SCAN can give a metal moments that are too large, or that the real one lacks, and can choose the wrong order."], "caution": "The crystal's structure or ground state is in some doubt; see the notes after the results.", "values": {"plasma_frequency_eV": 3.55, "rms_fermi_velocity_1e5_m_per_s": 3.3, "resistivity_times_mean_free_path_1e-16_ohm_m2": 13.8, "lowest_plasma_frequency_eV": 2.9, "highest_plasma_frequency_eV": 3.84, "resistivity_times_mean_free_path_along_best_axis_1e-16_ohm_m2": 12.0, "resistivity_times_mean_free_path_along_worst_axis_1e-16_ohm_m2": 19.5}, "structure": {"cell": {"a": 3.366, "c": 13.855}, "sites": [["Zr", "2g", 0, 0, 0.1142], ["Zr", "2g", 0, 0, 0.3712], ["Mo", "1c", 0.5, 0.5, 0], ["Au", "1d", 0.5, 0.5, 0.5], ["Au", "2h", 0.5, 0.5, 0.2403]], "relaxed_in": "r²SCAN", "starting_structure": "a calculated one from the Alexandria database"}, "ground_state": {"method": "r²SCAN", "program": "dft", "energy_above_hull_meV_per_atom": 53, "magnetic_order": "antiferromagnetic", "kind_of_order_is_decided_in_this_method": false}, "notes_on_the_results": {"notes": ["The plasma frequency is 3.84 eV in the ab plane and 2.90 along c, with a root mean square of 3.55. On their own k-mesh, these sums have 0.87 states per eV and atom at the Fermi level.", "The resistivity times λ is 12.0 × 10⁻¹⁶ Ω m² in the ab plane and 19.5 along c, with a harmonic mean of 13.8.", "The remaining notes are on the crystal's structure and ground state.", "The magnetic order is undecided, since the lowest states are too close to rank with confidence."]}, "run_times": {"this_property": ["r²SCAN single point with band energies, 8 runs (16 atoms, 288 k-points, spin-polarised): from 35 s (bands at 42 k-points) to 1.8 min (bands at 320 k-points) on 16 vCPUs (AMD EPYC), summing to 9.1 min.", "BoltzTraP2, band interpolation and Boltzmann transport, 4 runs (16 atoms, 32 bands): from 4 s (42 irreducible k-points) to 10 s (480 irreducible k-points) on 4 vCPUs (AMD EPYC), summing to 24 s.", "Together these used 2.5 vCPU-hours."]}}